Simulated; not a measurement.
{"fragment": "Al(N(CH3)2)(acac)", "formula": "AlC7H13NO2", "abbreviations": {"acac": "acetylacetonate, C5H7O2"}, "face": "η₂-CuAl(001)", "about": "Part of a network of reactions for the thermal atomic layer deposition of CuAl on itself. The slab was cut from the crystal at rev-vdW-DF2's lattice (a = 12.064, b = 4.085, c = 6.914 Å), and is 11.3 Å thick, with its lowest 70% of atoms held and Al and Cu outermost. That cell is monoclinic, with β = 124.9°. In rev-vdW-DF2 it had the lowest surface energy of 43 endings of 6 low-index faces that aren't polar, each in its smallest cell, at chemical potentials midway between those of the film's equilibria with its two neighbouring solids. In rev-vdW-DF2's tests of this slab with Cl, CO and an adatom, a finer k-mesh than the energies' moved an energy of adsorption by up to 0.02 eV (1.6%), a wider cell (where the site was the same) by 0.01 eV (1.1%), and more held layers by 0.05 eV (3.6%), where the percentages are of those energies' mean size. The film is taken to be this form of the crystal, though it may grow in another, or be amorphous.", "method": "Plane-wave PAW DFT. rev-vdW-DF2 made the structures and vibrations, from starts that learned potentials proposed, and r²SCAN+rVV10, optB88-vdW and RPBE are single points on those structures. optB88-vdW is close kin to rev-vdW-DF2, so their agreement shows little, and RPBE has no dispersion, so it binds large fragments too weakly. A star marks what is adsorbed. Each fragment is alone in its cell on a clean face, where a film that grows is crowded and rough. Energies are electronic, with no zero-point energy unless they say so. The slab is Al72Cu66, with its lowest 96 atoms held, in a cell of 1.48 nm² by 30 Å, with a dipole correction. Its k-mesh is 2×2 shifted for structures and 3×3 shifted for energies, which are extrapolated from a Gaussian smearing of 0.2 eV. Each energy had a search for lower electronic states. rev-vdW-DF2's also tested for a magnet, and the other methods have spin only where it found one. Free molecules and solids were relaxed in rev-vdW-DF2 too, in cells and meshes of their own, and each method has one cutoff for them and the slab. Atoms count as bonded within 1.22 times the sum of their covalent radii plus 0.1 Å, and hollows of different stacking aren't told apart. Wavenumbers are with the slab held still, so by the reduced mass the stretch of a bond to one of its atoms is too low, by up to about half where that atom is much the lighter.", "search": "The learned potential PET-MAD relaxed 112 starts, which were made by docking it at random sites. It then tried 96 changes to the lowest. Another learned potential relaxed 144 more starts. DFT relaxed 4 of the proposed structures.", "known_errors": ["Against 9 binding energies of H, O and small molecules on Ru, Rh and Ir, derived from measurements, the mean absolute error was 0.33 eV (29% of the mean size) in rev-vdW-DF2, 0.49 (43%) in r²SCAN+rVV10, 0.33 (29%) in optB88-vdW and 0.29 (25%) in RPBE. In rev-vdW-DF2, all of them were too strong. RPBE's error is mostly that of NH₃ and two alkanes, which it binds too weakly or not at all. In rev-vdW-DF2, 7 differences between them of over 0.2 eV (0.61 on average) were 25% off, and 100% had the right sign. So rev-vdW-DF2 missed our pass mark (0.2 eV and 25%, with differences under 50% off and 85% right in sign). Trends between faces are barely tested. No measured case had a halogen, a precursor or a large ligand, or was on Mo or a compound.", "In all 26 whole reactions that were checked against tabulated enthalpies (of metal halides, carbonyls and RuO₄), all four methods put the way from the gaseous precursor to the film too far uphill, by a mean 1.6 to 1.9 eV a molecule (47% to 57% of the mean size). Their spread doesn't show this error, and how it's shared among the steps is unknown.", "A random 75 early fragments were searched again, about three times as hard and from another seed. In rev-vdW-DF2 that found a state over 0.1 eV lower (3% of a mean formation energy) in 6 of them, by at most 0.8 eV. The larger ones among them had had about 50 to 65 starts on PET-MAD, where later ones have 112."], "first_starts_that_became_something_else_on_PET-MAD": {"Al(cyclo[C(CH3)(O)C(CH3)(O)CH])(N(CH3)2)*": 3}, "formation_energy_eV": {"reaction": "Al(solid) + 7 CH4(g) + 2 H2O(g) + NH3(g) → Al(N(CH3)2)(acac)* + 11 H2(g)", "rev-vdW-DF2": 2.76, "r²SCAN+rVV10": 3.37, "optB88-vdW": 2.23, "RPBE": 6.26, "range": "4.03 eV, 110% of their mean size (1.14 eV without RPBE)", "signs": "agree"}, "in_rev-vdW-DF2": {"bonded": "Al to 3 Al and 2 Cu; C to 1 Al; O to 1 Al (×2); N to 1 Al", "bonds_to_the_slab_Å": {"Al1–Cu(s)": [2.56, 2.71], "Al1–Al(s)": [2.65, 2.74, 2.83], "C6–Al(s)": [2.18], "O7–Al(s)": [1.89], "O15–Al(s)": [1.9], "N20–Al(s)": [2.08]}, "own_bonds_Å": {"C2–C6": 1.52, "Al1–O7": 1.84, "C6–O7": 1.5, "C6–C8": 1.48, "C8–C10": 1.35, "C10–C11": 1.49, "Al1–O15": 1.84, "C10–O15": 1.41, "Al1–N20": 1.94, "C16–N20": 1.48, "N20–C21": 1.48}, "bader_charge_e": -1.33, "bader_charges_e": {"Al1": 2.11, "C2": 0.03, "C6": -0.1, "O7": -1.44, "C8": -0.04, "C10": 0.38, "C11": 0.04, "O15": -1.47, "C16": 0.29, "N20": -1.5, "C21": 0.28}, "work_function_eV": {"clean": 4.1, "with_it": 3.39}, "d_band_centre_of_the_bonded_atoms_when_clean_eV": -3.66, "largest_move_of_a_slab_atom_Å": 0.5, "poses_and_their_eV_above_it_on_the_structures_mesh": [["Al to 3 Al and 2 Cu; C to 1 Al; O to 1 Al (×2); N to 1 Al", 0.0], ["Al to 2 Al and 1 Cu; C to 1 Al (×2); O to 1 Al; N to 1 Al", 0.09], ["Al to 3 Al and 2 Cu; O to 1 Al (×2); C to 1 Al and 1 Cu; N to 1 Al", 0.25], ["Al to 3 Al and 2 Cu; O to 1 Al; N to 1 Al", 0.68]], "structure_Å": "Al1 0.00 0.00 1.43; C2 -0.96 3.74 2.93; H3 -0.52 4.69 3.26; H4 -1.87 3.96 2.37; H5 -1.24 3.16 3.83; C6 0.03 2.97 2.07; O7 -0.65 1.71 1.65; C8 1.28 2.65 2.79; H9 1.62 3.41 3.50; C10 2.05 1.55 2.69; C11 3.29 1.26 3.47; H12 3.54 2.11 4.13; H13 3.17 0.36 4.09; H14 4.14 1.08 2.79; O15 1.73 0.50 1.80; C16 1.34 -2.22 2.86; H17 1.41 -1.77 3.86; H18 2.22 -1.92 2.28; H19 1.34 -3.32 2.97; N20 0.10 -1.79 2.18; C21 -1.05 -2.21 3.01; H22 -0.95 -1.80 4.03; H23 -1.11 -3.31 3.07; H24 -2.00 -1.85 2.57; Cu(s) 0.01 -0.22 -1.12; Al(s) -0.07 -2.46 0.21; Al(s) -1.49 1.62 -0.04; Cu(s) -2.11 -0.84 -0.04; Al(s) 2.38 0.58 0.01; Al(s) 0.70 4.12 0.34"}, "run_times": ["a search for a fragment's poses with the learned potential PET-MAD (162 atoms): 1,475 s on 16 vCPUs (AMD EPYC).", "relaxations with a learned potential, and not DFT (162 atoms): 33 s on one shared H100.", "rev-vdW-DF2 relaxation of a slab, 5 runs (138 to 162 atoms): 83 to 675 s each on 16 vCPUs (AMD EPYC, Intel Xeon).", "rev-vdW-DF2 single point on a slab, with a search for lower electronic states, 3 runs (138 to 162 atoms): 58 to 966 s each on 16 vCPUs (AMD EPYC, Intel Xeon).", "r²SCAN+rVV10 single point on a slab, with a search for lower electronic states, 2 runs (138 to 162 atoms): 311 to 1,099 s each on 16 vCPUs (AMD EPYC, Intel Xeon).", "optB88-vdW single point on a slab, with a search for lower electronic states, 2 runs (138 to 162 atoms): 207 to 238 s each on 16 vCPUs (Intel Xeon).", "RPBE single point on a slab, with a search for lower electronic states, 2 runs (138 to 162 atoms): 109 to 166 s each on 16 vCPUs (AMD EPYC, Intel Xeon).", "a run of the DFT code that needed more memory (162 atoms): 988 s on 16 vCPUs (Intel Xeon).", "rev-vdW-DF2 single point on a slab, with a search for lower electronic states (162 atoms): 695 s on 32 vCPUs (Intel Xeon).", "rev-vdW-DF2 force constants of an adsorbate by finite differences in the DFT code, 4 runs (162 atoms): 1,041 to 4,277 s each on 16 vCPUs (AMD EPYC, Intel Xeon)."]}